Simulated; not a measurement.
{"step": "RhH(PF3)4* → RhH(PF3)3* + PF3*", "covered_by": "P*, 8 in the cell, or 5.1 a nm²", "face": "Rh(111)", "about": "Part of a network of reactions for the thermal atomic layer deposition of Rh on itself. The slab was cut from the crystal at rev-vdW-DF2's lattice (a = 3.811 Å), and is 6.6 Å thick, with its lowest 50% of atoms held. In rev-vdW-DF2's tests of this slab with Cl, CO and an adatom, a finer k-mesh than the energies' moved an energy of adsorption by up to 0.01 eV (0.6%), a wider cell (where the site was the same) by 0.04 eV (2.1%), and more held layers by 0.06 eV (3.0%), where the percentages are of those energies' mean size. The clean slab has no moment in rev-vdW-DF2, but r²SCAN+rVV10 has a magnetic state that is 3 meV an atom lower, which isn't used.", "method": "Plane-wave PAW DFT in our DFT code. rev-vdW-DF2 made the structures and vibrations, from starts that learned potentials proposed, and r²SCAN+rVV10, optB88-vdW and RPBE are single points on those structures. optB88-vdW is close kin to rev-vdW-DF2, so their agreement shows little. RPBE has no dispersion, so it binds large fragments too weakly, to the slab and to each other. A star marks what is adsorbed. Energies are electronic, with no zero-point energy unless they say so. PET-MAD ran with D3 dispersion. The slab is Rh100, with its lowest 50 atoms held, in a cell of 1.57 nm² by 27.5 Å, with a dipole correction. Its k-mesh is 2×2 shifted for structures and 3×3 for energies, which are extrapolated from a Gaussian smearing of 0.2 eV. Each energy had a search for lower electronic states. rev-vdW-DF2's also tested for a magnet, and the other methods have spin only where it found one. In a bond or a structure the slab's atoms are marked (s) and the layer's (l), and z is from the slab's highest atom under the layer alone. Atoms count as bonded within 1.22 times the sum of their covalent radii plus 0.1 Å, and hollows of different stacking aren't told apart. Wavenumbers are with the slab held still, so by the reduced mass the stretch of a bond to one of its atoms is too low, by up to about half where that atom is much the lighter. The layer is held still too, so the stretch of a heavy atom's bond to one of its light atoms can be several times too low. The layer serves as the surface. Its atoms stay near their places in the lowest arrangement found in which all touch the slab, and none of the slab's moves by over about 1.8 Å. Each energy is taken against that layer alone. Whatever the equation names is added to the whole layer. Whether such a layer would form, or last at a process's temperature, isn't tested here. Each reactant and product is at its lowest found, in a cell of its own with the whole layer. But RhH(PF3)4* was sought by landing the free molecule, so a lower form may lie behind a barrier. A path may pass through such a form, and the values still count from the given one.", "the_layer_alone_in_rev-vdW-DF2": {"copies_by_their_bonds": {"P to 3 Rh": 8}}, "search": "The learned potential PET-MAD began 18 scans and 40 guesses with the bonds half made, and refined the lowest. DFT tried 4 of its lowest paths, and a lower one may exist. Moves between sites are taken to be faster than the step.", "known_errors": ["Against 15 barriers of small molecules on Ru, Rh, Ir and NiAl, derived from measurements (three are those of functionals that match molecular beams, one of them RPBE), the mean absolute error was 0.41 eV (46% of the mean size) in rev-vdW-DF2, 0.50 (55%) in r²SCAN+rVV10, 0.35 (39%) in optB88-vdW and 0.16 (18%) in RPBE. On average rev-vdW-DF2 put the 7 from the gas 0.56 eV (77%) too low, the 5 splittings on the surface 0.29 eV (31%) too low and the 3 recombinations 0.28 eV (22%) too high. In rev-vdW-DF2, 29 differences between them of over 0.2 eV (0.87 on average) were 58% off, and 86% had the right sign. So rev-vdW-DF2 missed our pass mark (0.2 eV and 25%, with differences under 50% off and 85% right in sign). RPBE met it. Trends between faces are barely tested. No measured case had a halogen, a precursor or a large ligand, or was on Mo or a silicide.", "In all 26 whole reactions that were checked against tabulated enthalpies (of metal halides, carbonyls and RuO₄), all four methods put the way from the gaseous precursor to the film too far uphill, by a mean 1.6 to 1.9 eV a molecule (47% to 57% of the mean size). Their spread doesn't show this error, and how it's shared among the steps is unknown.", "That check is of clean faces. Among spectators only two values were checked, water's binding among O on Ru and CO's barrier to burning among O on Rh (with 0.44 of a layer, against the measured 0.5), and the mean absolute error was 0.18 eV (20% of the mean size) in rev-vdW-DF2, 0.33 (37%) in r²SCAN+rVV10, 0.18 (21%) in optB88-vdW and 0.27 (30%) in RPBE. These are too few for a pass.", "A lower arrangement may exist. A fragment that is no step's reactant has seldom had such a start.", "Of 161 random states and tops on covered faces, a search twice as long from another seed found one lower by over 0.1 eV for 29 (18%), by 1.12 eV at most, and only a higher one for 25. It found one for 1 of the 2 that had none.", "In 14 random cases with no spin in the narrower cells, VASP's r²SCAN+rVV10 gave the saddles' heights over their two ends within 0.008 eV of this program's on average (1.0% of their mean size), and 0.04 eV at worst."], "outcome": "The top is a saddle that was converged on DFT's forces, with a negative curvature along its mode. DFT relaxations from its two sides gave the structures before and after it. Those could stop at 0.05 eV/Å, so either may be a shelf and no true minimum.", "top_above_the_reactants_eV": {"covered": {"rev-vdW-DF2": 0.95, "r²SCAN+rVV10": 1.07, "optB88-vdW": 0.87, "RPBE": 1.18, "range": "0.31 eV, 30% of their mean size (0.20 eV without RPBE)"}}, "top_above_the_free_molecule_eV": {"covered": {"rev-vdW-DF2": 0.4, "r²SCAN+rVV10": 0.35, "optB88-vdW": 0.09, "RPBE": 1.5, "range": "1.41 eV, 241% of their mean size (0.31 eV without RPBE)", "signs": "agree"}, "clean": {"rev-vdW-DF2": -1.23, "r²SCAN+rVV10": -2.22, "optB88-vdW": -1.31, "RPBE": 1.43}}, "top_above_the_products_eV": {"covered": {"rev-vdW-DF2": 2.58, "r²SCAN+rVV10": 3.08, "optB88-vdW": 2.38, "RPBE": 1.38, "range": "1.70 eV, 72% of their mean size (0.70 eV without RPBE)"}, "clean": {"rev-vdW-DF2": 2.45, "r²SCAN+rVV10": 2.27, "optB88-vdW": 2.44, "RPBE": 3.01}}, "reaction_energy_eV": {"covered": {"rev-vdW-DF2": -1.63, "r²SCAN+rVV10": -2.01, "optB88-vdW": -1.51, "RPBE": -0.2, "range": "1.81 eV, 135% of their mean size (0.50 eV without RPBE)", "signs": "agree"}}, "rise_of_the_top_from_the_clean_face_eV": {"rev-vdW-DF2": 1.63, "r²SCAN+rVV10": 2.56, "optB88-vdW": 1.41, "RPBE": 0.07, "range": "2.49 eV, 176% of their mean size (1.15 eV without RPBE)", "signs": "agree"}, "rates": {"about": "By transition-state theory, at kT/h over the highest in free energy of the top and the two sides, with no tunnelling, diffusion or count of equivalent paths. Where two fragments meet, a constant is per site, and is to be multiplied by both coverages. The adsorbate's atoms vibrate harmonically on a rigid slab, with imaginary modes and those under 50 cm⁻¹ raised to that, which understates the entropy of what is loosely bound. They leave out the layer's own vibrations and the entropy of its arrangements.", "°C": [200, 300, 400], "forward": {"rev-vdW-DF2_zero_point_change_to_the_top_eV": -0.05, "rev-vdW-DF2_prefactor_over_the_top_at_300_°C_per_s": "1.9e+13", "log10_rate_constant_per_s": {"rev-vdW-DF2": [3.7, 5.4, 6.6], "r²SCAN+rVV10": [2.4, 4.3, 5.7], "optB88-vdW": [4.4, 6.0, 7.1], "RPBE": [1.2, 3.4, 4.9], "range": [3.2, 2.6, 2.2], "range_without_RPBE": [2.0, 1.7, 1.4]}}, "backward": {"rev-vdW-DF2_zero_point_change_to_the_top_eV": 0.03, "rev-vdW-DF2_prefactor_over_the_top_at_300_°C_per_s": "8.0e+13", "log10_rate_constant_per_s": {"rev-vdW-DF2": [-13.9, -9.1, -5.6], "r²SCAN+rVV10": [-19.3, -13.4, -9.4], "optB88-vdW": [-11.8, -7.3, -4.1], "RPBE": [-1.1, 1.5, 3.4], "range": [18.2, 14.9, 12.8], "range_without_RPBE": [7.5, 6.1, 5.3]}}, "from_the_gas": {"about": "Of an ideal gas that is trapped at every collision, and then either leaves or takes this step, on 15 sites a nm².", "collisions_per_site_and_s_at_10_Pa": [3800.0, 3400.0, 3200.0], "log10_chance_per_collision": {"rev-vdW-DF2": [-9.1, -8.2, -7.5], "r²SCAN+rVV10": [-8.5, -7.7, -7.1], "optB88-vdW": [-5.8, -5.5, -5.2], "RPBE": [-20.8, -17.9, -15.8], "range": [15.0, 12.4, 10.6], "range_without_RPBE": [3.3, 2.7, 2.3]}}}, "in_rev-vdW-DF2": {"apart": {"RhH(PF3)4*": "no bond to the slab", "RhH(PF3)3*": "Rh to 1 P and 2 Rh; H to 2 Rh", "PF3*": "P to 1 Rh"}, "along_the_path": {"before": {"eV_against_the_top_on_the_structures_mesh": -0.94, "parting_Rh1–P3_Å": 2.23, "bonded": "no bond to the slab"}, "top": {"eV_against_the_top_on_the_structures_mesh": 0.0, "parting_Rh1–P3_Å": 3.08, "bonded": "no bond to the slab"}, "after": {"eV_against_the_top_on_the_structures_mesh": -1.07, "parting_Rh1–P3_Å": 6.45, "bonded": "Rh to 1 P"}}, "at_the_top": {"bonds_to_the_slab_Å": "none, and the nearest contact is 2.47 Å", "own_bonds_Å": {"F2–P3": 1.59, "P3–F4": 1.59, "P3–F5": 1.6, "Rh1–P7": 2.25, "F6–P7": 1.57, "P7–F8": 1.58, "P7–F9": 1.57, "Rh1–P11": 2.21, "F10–P11": 1.57, "P11–F12": 1.58, "P11–F13": 1.58, "Rh1–P15": 2.2, "F14–P15": 1.57, "P15–F16": 1.58, "P15–F17": 1.58, "Rh1–H18": 1.62}, "bader_charge_e": -0.08, "bader_charges_e": {"Rh1": -0.07, "F2": -0.8, "P3": 2.33, "F4": -0.79, "F5": -0.81, "F6": -0.79, "P7": 2.41, "F8": -0.79, "F9": -0.78, "F10": -0.79, "P11": 2.44, "F12": -0.79, "F13": -0.81, "F14": -0.8, "P15": 2.45, "F16": -0.8, "F17": -0.79}, "work_function_eV": {"the_layer_alone": 5.33, "with_it": 5.43}, "wavenumbers_cm-1": "57i 9 15 21 26 28 32 35 41 43 47 51 55 62 69 78 83 85 155 167 178 194 198 207 236 258 264 321 326 337 338 349 352 362 364 445 471 477 497 554 628 745 781 784 798 807 824 825 831 843 844 856 871 1895"}}, "notes": ["RhH(PF3)4* is bound differently on the clean face (Rh to 3 Rh; P to 1 Rh (×3); H to 3 Rh), so the two faces' values are of unlike states.", "RhH(PF3)4* is taken as it lands from the gas, with no full bond from its Rh to the slab. A form with one may be much lower, and may be the one in which it lands on another face.", "Some of the clean face's values are from a cell of another width.", "The clean face's top is no saddle.", "In RPBE the reactant lies above the free molecule at this structure, so barriers and rates from that state mean little there."], "doubts": ["Some of these results are doubtful; see the notes after them."], "notes_on_the_results": {"doubts": ["PF3* moves an atom of the slab or the layer by 1.51 Å, so it doesn't simply lie on the face as that was cut."]}, "run_times": ["a search for a fragment's layers with the learned potential PET-MAD (133 atoms): 5,435 s on 16 vCPUs (AMD EPYC).", "anneals by molecular dynamics, and relaxations with a learned potential, and not DFT (108 atoms): 117 s on one shared H100.", "relaxations with a learned potential, and not DFT (108 atoms): 1 s on one shared H100.", "rev-vdW-DF2 relaxation of a slab in our DFT code, 4 runs (108 atoms): 83 to 332 s each on 16 vCPUs (AMD EPYC, Intel Xeon).", "rev-vdW-DF2 single point on a slab in our DFT code, with a search for lower electronic states, 4 runs (108 to 126 atoms): 220 to 2,259 s each on 16 vCPUs (AMD EPYC, Intel Xeon).", "a search for a fragment's poses with the learned potential PET-MAD (126 atoms): 2,059 s on 16 vCPUs (Intel Xeon).", "a search for a step's saddles with the learned potential PET-MAD (126 atoms): 2,609 s on 16 vCPUs (AMD EPYC).", "rev-vdW-DF2 search for a saddle and its ends in our DFT code, with the learned potential PET-MAD choosing the steps (126 atoms): 8,726 s on 16 vCPUs (Intel Xeon).", "r²SCAN+rVV10 single point on a slab in our DFT code, with a search for lower electronic states, 2 runs (108 to 126 atoms): 1,189 to 1,495 s each on 16 vCPUs (Intel Xeon).", "optB88-vdW single point on a slab in our DFT code, with a search for lower electronic states, 2 runs (108 to 126 atoms): 140 to 218 s each on 16 vCPUs (AMD EPYC, Intel Xeon).", "RPBE single point on a slab in our DFT code, with a search for lower electronic states, 2 runs (108 to 126 atoms): 83 to 134 s each on 16 vCPUs (AMD EPYC, Intel Xeon).", "rev-vdW-DF2 force constants of an adsorbate by finite differences in our DFT code, 3 runs (126 atoms): 1,724 to 5,711 s each on 16 vCPUs (Intel Xeon)."]}